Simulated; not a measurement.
{"formula": "SrSiO3", "space_group": "C2/c", "property": "point defect", "of": {"defect": "C on O's site", "site": ["O", "8f", 0.1067, 0.3105, 0.7482]}, "method": {"name": "r²SCAN supercell at one k-point, searched from several starting structures in PBEsol, corrected for its size, and set against HSE06's band edges", "program": "VASP 6.6.1, with our DFT code for the band edges and the permittivity, and pydefect 0.10.1 for the correction", "known_error": "Twenty-four acceptors' levels were 0.26 eV from measured ones on average, and mostly too deep; formation energies were 0.5 eV off for Schottky and Frenkel pairs, nearly all in halides, and a like calculation of neutral oxygen vacancies was 0.8 eV off."}, "notes": ["The remaining notes are on the crystal's structure and ground state.", "The gap in r²SCAN is typically 20 to 30% too narrow, by our tests."], "caution": "Some of these results are doubtful; see the notes after them.", "structure": {"cell": {"a": 12.346, "b": 7.152, "c": 10.892, "beta": 111.61}, "sites": [["Sr", "4c", 0.25, 0.25, 0], ["Sr", "8f", 0.0869, 0.2404, 0.4991], ["Si", "4e", 0, 0.8316, 0.25], ["Si", "8f", 0.1239, 0.4579, 0.2463], ["O", "4e", 0, 0.3686, 0.25], ["O", "8f", 0.0472, 0.0654, 0.8892], ["O", "8f", 0.1067, 0.3105, 0.7482], ["O", "8f", 0.127, 0.4079, 0.105], ["O", "8f", 0.2224, 0.4059, 0.3846]], "relaxed_in": "r²SCAN", "starting_structure": "a measured one from the Crystallography Open Database"}, "values": {"stable_charges": null, "transition_levels": null, "formation_energy_with_fermi_level_at_valence_band_top_eV": null, "formation_energy_with_fermi_level_in_mid_gap_eV": null}, "ground_state": {"method": "r²SCAN", "program": "our DFT code", "energy_above_hull_meV_per_atom": 0, "magnetic_order": "none"}, "notes_on_the_results": {"notes": ["Charges from +4 to −2 were calculated, in a supercell of 90 atoms whose images lie 10.9 Å apart. There, at one mean-value k-point, away from Γ, VASP relaxed 23 defect structures with PBEsol, and then, with r²SCAN, the best at each charge that the defect held. A relaxation stops, often at its first step in the second functional, once it is predicted to gain under 4 meV more in the first or 8 meV in the second, and that gain is counted. One that runs out of steps may have up to 50 meV left. The size correction (after Kumagai and Oba) uses a static permittivity of 6.4 to 7.6 by axis. Of three sites it is on the one that is lowest at a charge of −2, by 1.57 and 1.60 eV in PBEsol. Its other charges were started only there, and on another site its levels may differ. Of the five sites that O has, only three were calculated.", "The band edges are HSE06's, by our DFT code, 6.4 eV apart. Aligned by the mean electrostatic potential, HSE06's valence-band top lies 0.80 eV below r²SCAN's, and its conduction-band bottom 0.29 eV above r²SCAN's, whose gap is 5.32 eV with the supercell's settings. Unless it is said below, a deep level stays put while those edges move, so its depth changes by that edge's shift.", "The defect's levels aren't settled, since at a charge of +2 a run didn't finish or didn't settle.", "The study goes on without counting those runs of the defect, so none of the numbers below is settled. As the Fermi level rises through the gap, the defect's charge goes from +4 to +3, then +2, then 0, then −1, then −2. (+4/+3) lies 0.30 eV above the valence-band top and 6.12 eV below the conduction-band bottom. (+3/+2) lies 0.67 eV above the valence-band top and 5.75 eV below the conduction-band bottom. (+2/0) lies 1.90 eV above the valence-band top and 4.52 eV below the conduction-band bottom. It takes more than one electron at once (negative U), and there the charge +1 lies 0.87 eV higher. (0/−1) lies 3.58 eV above the valence-band top and 2.84 eV below the conduction-band bottom. (−1/−2) lies 5.07 eV above the valence-band top and 1.35 eV below the conduction-band bottom.", "At a charge of −2, it has 2 Si at 1.72 Å and 2 Sr at 2.52 Å, where O had 2 Si at 1.67 Å and 2 Sr at 2.69 Å. At a charge of −1, with one unpaired electron and 62% of the atoms' spin on one C, it has 2 Si at 1.77 Å and 2 Sr at 2.59 Å, where O had 2 Si at 1.67 Å and 2 Sr at 2.69 Å. At a charge of 0, with two unpaired electrons and 71% of the atoms' spin on one C, it has 2 Si at 1.81 Å, where O had 2 Si at 1.67 Å. At a charge of +2, it has 2 O at 1.45 to 1.58 Å and 1 Si at 1.86 Å, where O had 2 Si at 1.67 Å (of which 1 Si is now 1.96 Å away), and lies 0.8 Å off the site, and 2 O atoms have moved 1.2 to 1.3 Å towards the defect's site. At a charge of +3, with one unpaired electron and 47% of the atoms' spin on one C, it has 2 O at 1.36 to 1.46 Å, where O had 2 Si at 1.67 Å (of which 2 Si are now 1.97 to 2.07 Å away), and lies 0.9 Å off the site, and 2 O atoms have moved 1.2 to 1.4 Å towards the defect's site.", "Formation energy, not settled: 4.10 eV with the Fermi level in mid-gap (−0.67 eV at the valence-band top and −0.09 eV at the conduction-band bottom), under the conditions of growth that favour the defect most, with chemical potentials, counted from the elements at 0 K, of 0.00 eV for C and −4.52 eV for O, in equilibrium with elemental C, solid Sr₂SiO₄ from the Materials Project and solid SiC from the Materials Project. Where the energy is below zero, the defect would form until it had moved the Fermi level.", "At a charge of −1 the defect can capture a hole from the valence-band top, which frees 3.58 eV. Its luminescence isn't settled, since its levels aren't, so these numbers are only for information. The atoms then move, by 2.6 amu^½ Å in mass-weighted distance, and give 1.29 eV to phonons, so the emission peaks at 2.29 eV. Of that relaxation, 0.43 eV is the correction for the cell's size, mostly for the ions' polarisation beyond it. The motion and its forces are only those within the cell. By the forces that set off that motion, the phonons' mean energy is 70 meV, and so the Huang–Rhys factor is 18. That makes the band 0.71 eV wide at half its height in the cold, and 0.76 eV at 300 K. The two states' parabolas cross 1.0 eV up, which is the classical barrier to capture without light. Any error in HSE06's gap passes into these energies.", "At a charge of +2 at least one starting structure didn't settle, or rearranged the whole cell, and is left out.", "No charge more positive than +4 was calculated, though it may reach one, so a level may be missing, and the formation energy too high. Each charge's spin was chosen in PBEsol, at a k-point that splits degenerate levels, so a higher one may be the true one. Only the nearest neighbours are listed, so longer bonds may be left out."]}, "run_times": {"this_property": ["Our DFT code, r²SCAN single point (30 atoms, 24 k-points): 13 s on 4 vCPUs (AMD EPYC).", "Our DFT code, HSE06 single point with band energies (30 atoms, 15 k-points, bands at 1 k-point): 87 s on 16 vCPUs (AMD EPYC).", "Our DFT code, r²SCAN single point with band energies (30 atoms, 48 k-points, bands at 4 k-points): 8 s on 16 vCPUs (AMD EPYC).", "Our DFT code, r²SCAN DFPT Γ-point phonons, permittivity and Born charges with their ground state (30 atoms, 24 k-points, further k-points of its own for the field's response): 66 s on 16 vCPUs (AMD EPYC).", "pydefect, finite-size charge corrections, 24 runs: 2 to 4 s each on 4 vCPUs, summing to 64 s.", "Its runs, timed or not, include those on the perfect crystal, and any on an element, but not those behind its hull of competing phases."]}}